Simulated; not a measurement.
{"formula": "C6H12N2O4Pd", "space_group": "P-1", "property": "band gap under pressure", "method": {"name": "r²SCAN+rVV10, from cells of slightly less and more volume with the shape and atoms relaxed, at 0 K", "program": "dft", "known_error": "In our tests of r²SCAN on nine mostly stiff crystals without moments, the gap's dE/d ln V was on average 1.0 eV from the measured one and its dE/dP 7 meV per GPa, though a soft crystal's error per GPa can be many times that."}, "notes": ["Its molecules, chains or layers are only weakly bound to one another, so the modulus, and any slope per GPa, is rough.", "The remaining notes are on the crystal's structure and ground state.", "In a crystal of molecules, the gap in r²SCAN+rVV10 was typically 35 to 45% narrower than by G₀W₀ in our tests."], "caution": "Some of these results are doubtful; see the notes after them.", "structure": {"cell": {"a": 4.354, "b": 8.854, "c": 11.336, "alpha": 107.71, "beta": 90.71, "gamma": 95.78}, "sites": [["N", "2i", 0.0521, 0.3498, 0.3468], ["N", "2i", 0.0589, 0.3588, 0.0851], ["H", "2i", 0.0827, 0.6365, 0.9865], ["H", "2i", 0.0916, 0.6481, 0.5816], ["H", "2i", 0.1322, 0.876, 0.9527], ["H", "2i", 0.1364, 0.886, 0.7365], ["H", "2i", 0.11, 0.1794, 0.6682], ["H", "2i", 0.2133, 0.1361, 0.3501], ["H", "2i", 0.2205, 0.1486, 0.9766], ["H", "2i", 0.2599, 0.4122, 0.3844], ["H", "2i", 0.2669, 0.4224, 0.0813], ["H", "2i", 0.3308, 0.0358, 0.1385], ["H", "2i", 0.4485, 0.077, 0.6432], ["H", "2i", 0.4906, 0.2377, 0.1899], ["Pd", "2i", 0.1416, 0.529, 0.7558], ["C", "2i", 0.0929, 0.181, 0.2847], ["C", "2i", 0.0985, 0.1892, 0.0625], ["C", "2i", 0.2722, 0.1585, 0.1681], ["C", "2i", 0.3633, 0.1934, 0.6731], ["C", "2i", 0.4714, 0.283, 0.8063], ["C", "2i", 0.4711, 0.2877, 0.5864], ["O", "2i", 0.3512, 0.7665, 0.4961], ["O", "2i", 0.3453, 0.7716, 0.1376], ["O", "2i", 0.3649, 0.4177, 0.8578], ["O", "2i", 0.3693, 0.4246, 0.6027]], "relaxed_in": "r²SCAN+rVV10", "starting_structure": "a measured one from the Crystallography Open Database"}, "values": {"gap_slope_with_pressure_meV_per_GPa": -43.5, "gap_slope_with_log_volume_eV": 0.74, "least_direct_gap_slope_with_log_volume_eV": 0.7, "hydrostatic_bulk_modulus_GPa": 17.1}, "ground_state": {"method": "r²SCAN+rVV10", "program": "dft", "energy_above_hull_meV_per_atom": 128, "band_gap_eV": 3.3, "magnetic_order": "none"}, "notes_on_the_results": {"notes": ["With 2% less and more volume (steps of 0.02 in ln V), and the shape and atoms relaxed, the pressure changes by +0.38 and −0.31 GPa, which is a bulk modulus of 17.1 GPa. Each 1% of volume changes a by 0.40%, b by 0.33% and c by 0.13%, and the angles too.", "The r²SCAN+rVV10 gap changes by −15 meV when squeezed and by +14 meV when stretched, so dE/d ln V is 0.74 eV and dE/dP is −43.5 meV per GPa.", "The least direct gap changes by −14 meV when squeezed and by +14 meV when stretched, so its dE/d ln V is 0.70 eV and its dE/dP is −40.9 meV per GPa.", "A slope of under 1 eV in the volume is within the method's error, so even its sign is unsure."]}, "run_times": {"this_property": ["r²SCAN+rVV10 relaxation in a fixed cell, 11 runs (50 atoms, 108 k-points): from 12 s (1 step) to 1.9 min (5 steps) on 16 vCPUs, summing to 13 min.", "r²SCAN+rVV10 single point with band energies, 3 runs (50 atoms, 30 k-points, bands at 45 k-points): 18 to 20 s each on 16 vCPUs (Intel Xeon), summing to 57 s.", "Together these used 3.8 vCPU-hours."]}}